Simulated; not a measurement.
{"formula": "MgNi4Au", "space_group": "F-43m", "property": "plasma frequency and Fermi velocity", "method": {"name": "r²SCAN", "program": "The DFT code and BoltzTraP2 26.3.1", "known_error": "In our tests on 28 metals, its plasma frequencies missed the measured ones by 13% in the median and were mostly too high, most of all in the magnets Fe and FeSn, at 1.7 and 2.6 times the measured."}, "notes": ["BoltzTraP2 interpolated the bands from 104 irreducible k-points. The sums over the Fermi surface are at 300 K, without spin–orbit coupling. The plasma frequency is Drude's, unscreened. All electrons are taken to have one mean free path λ, which isn't calculated. Correlations that make electrons heavier are left out.", "These are the figures of the magnetic order that is given, and can change much with that order."], "caution": "The crystal's structure or ground state is in some doubt; see the notes after the results.", "values": {"plasma_frequency_eV": 4.43, "rms_fermi_velocity_1e5_m_per_s": 3.75, "resistivity_times_mean_free_path_1e-16_ohm_m2": 10.6, "spin_polarisation_of_current_percent": 14}, "structure": {"cell": {"a": 6.725}, "sites": [["Mg", "4a", 0, 0, 0], ["Ni", "16e", 0.6249, 0.6249, 0.6249], ["Au", "4c", 0.25, 0.25, 0.25]], "relaxed_in": "r²SCAN", "starting_structure": "a calculated one from the Alexandria database"}, "ground_state": {"method": "r²SCAN", "program": "dft", "energy_above_hull_meV_per_atom": 124, "magnetic_order": "ferromagnetic"}, "notes_on_the_results": {"notes": ["The mean plasma frequency is 3.34 eV for the majority spin and 2.91 eV for the minority spin, which add in squares. In these sums the two spins have 0.18 and 0.50 states per eV and atom, with root-mean-square velocities of 5.52 and 2.87 × 10⁵ m/s. With one relaxation time, the current's spin polarisation is 14%, in favour of the majority spin.", "The remaining notes are on the crystal's structure and ground state.", "DFT often gives a metal weak moments that the real one lacks, so this one's may not be real."]}, "run_times": {"this_property": ["r²SCAN single point with band energies, 2 runs (6 atoms, 12×12×12 k-mesh, spin-polarised): 49 s (bands at 45 k-points) and 61 s (bands at 104 k-points) on 4 vCPUs (Intel Xeon).", "r²SCAN single point with band energies (6 atoms, 12×12×12 k-mesh, bands at 320 k-points, spin-polarised): 26 s on 16 vCPUs (Intel Xeon).", "BoltzTraP2, band interpolation and Boltzmann transport, 2 runs (6 atoms, 16 bands): 18 s (45 irreducible k-points) and 18 s (104 irreducible k-points) on 4 vCPUs (AMD EPYC).", "Together these used 17 vCPU-minutes."]}}